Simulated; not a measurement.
{"material": "amorphous Zr₀.₆Ta₀.₄O₂.₂ on GaP", "family": "amorphous insulators on silicon, germanium and other cubic channels", "design": {"channel": "GaP", "host": "Zr", "guest": "Ta", "share": 0.4, "nitrogen": 0}, "what": "one cell of amorphous Zr₀.₆Ta₀.₄O₂.₂", "formula": "Ta12Zr18O66", "method": "Quenched from the melt with the learned potential PET-MAD, which also gave the vibrations, and relaxed with its cell in r²SCAN (our DFT code). The gap with vibrations is from one snapshot, so its difference from the gap at rest is noisy. A gap is at Γ. It passes over one filled level for every 20 anions, and up to as many empty ones that are spread over fewer than ten atoms. The optical permittivity is from r²SCAN in VASP.", "check_against_measurements": {"summary": "This method failed its check, against internal photoemission from one group on 12 channels and photoemission from seven groups on silicon. Between channels, a change in the insulator's conduction edge over the channel's valence edge was 0.68 eV off (root mean square), where 0.5 was allowed and predicting no change gives 0.70. A change of insulator was 0.69 eV off for electrons, against 0.64, and 0.87 for holes, against 0.92. Without silica, both were about twice as far off as predicting no change. Against internal photoemission, the conduction edges of insulators other than silica lay 0.5 eV too low on silicon, on average, and 0.5 eV too high on germanium. Barriers for holes were 0.7 eV too high on average, and Al₂O₃'s and HfO₂'s on silicon 0.9 to 2.3 eV too high. Nine of the alloy channels weren't compared, SiGe among them. The channel's gap, which the barrier for electrons subtracts, is unchecked, as are the density, the permittivity and the bonds.", "properties": {}}, "caveats": ["By our own rule, a cell is partly crystallised if its cations' strongest Bragg peak is over half a perfect crystal's. Glassy ones have 0.15 to 0.4 of it, and some lie between.", "The hybrid's gaps of these glasses can miss those of real films by about 2 eV either way. Silica's is 9.9 eV against a measured 8.9 (Afanas'ev and Stesmans, 2000)."], "quench_ps": 13.8, "partly_crystallised": false, "density_g_cm3": 6.116, "optical_permittivity_zz": 4.299, "gap_ev": {"r2scan": 4.052, "hse06": 5.104, "dielectric_dependent_pbe0": 5.711, "dielectric_dependent_pbe0_with_vibrations": 5.198}, "cations": {"Ta": {"anions_around": 5.75, "median_bond_angstrom": 1.972}, "Zr": {"anions_around": 6.333, "median_bond_angstrom": 2.12}}, "largest_force_left_ev_angstrom": 0.055, "structure_from_learned_potential": {"lattice_angstrom": [[10.967, 0.0, 0.0], [0.0, 10.967, 0.0], [0.0, 0.0, 10.967]], "sites_fractional": [["O", 0.2198, 0.2296, 0.5684], ["O", 0.5413, 0.6777, 0.9091], ["Ta", 0.1794, 0.8905, 0.1903], ["Ta", 0.5122, 0.4133, 0.1971], ["O", 0.6805, 0.4458, 0.5807], ["O", 0.2235, 0.4936, 0.9984], ["O", 0.5393, 0.863, 0.7319], ["O", 0.7238, 0.9915, 0.8266], ["Zr", 0.3815, 0.9182, 0.8323], ["Ta", 0.8634, 0.1126, 0.453], ["O", 0.3988, 0.9062, 0.5047], ["Zr", 0.5466, 0.996, 0.5923], ["O", 0.0508, 0.5583, 0.1543], ["Ta", 0.8441, 0.4496, 0.5337], ["O", 0.8117, 0.5864, 0.1098], ["O", 0.7593, 0.773, 0.6813], ["Zr", 0.1032, 0.5169, 0.6048], ["O", 0.5909, 0.1354, 0.9762], ["O", 0.8366, 0.5311, 0.3719], ["O", 0.3753, 0.4818, 0.2603], ["Zr", 0.1574, 0.0994, 0.9263], ["O", 0.5766, 0.2488, 0.6969], ["O", 0.6207, 0.8772, 0.4596], ["Zr", 0.1662, 0.6702, 0.999], ["Zr", 0.947, 0.0738, 0.1448], ["O", 0.646, 0.782, 0.1065], ["Ta", 0.6939, 0.9114, 0.9755], ["O", 0.4775, 0.1399, 0.4891], ["O", 0.3426, 0.0719, 0.9429], ["O", 0.7848, 0.7697, 0.9285], ["O", 0.0178, 0.1717, 0.4204], ["O", 0.9721, 0.1271, 0.9514], ["Ta", 0.1539, 0.2909, 0.4213], ["Zr", 0.8844, 0.6842, 0.7862], ["Zr", 0.8434, 0.9719, 0.6932], ["O", 0.0548, 0.6832, 0.3448], ["O", 0.8314, 0.7766, 0.2858], ["Zr", 0.4552, 0.0885, 0.0939], ["O", 0.9999, 0.3903, 0.928], ["O", 0.5849, 0.3648, 0.3408], ["Zr", 0.2153, 0.563, 0.3011], ["Zr", 0.0666, 0.3708, 0.1004], ["Ta", 0.9052, 0.63, 0.2519], ["Zr", 0.6721, 0.885, 0.2818], ["O", 0.6283, 0.4226, 0.016], ["O", 0.2508, 0.1618, 0.3528], ["O", 0.9538, 0.2492, 0.1738], ["O", 0.7961, 0.9817, 0.0871], ["O", 0.5734, 0.0131, 0.2093], ["O", 0.5253, 0.655, 0.569], ["O", 0.3085, 0.7765, 0.719], ["O", 0.5125, 0.9127, 0.9796], ["O", 0.8041, 0.0614, 0.3068], ["O", 0.1475, 0.9424, 0.5828], ["Zr", 0.0543, 0.8497, 0.437], ["Ta", 0.1472, 0.8177, 0.7094], ["O", 0.3108, 0.6734, 0.4203], ["O", 0.2659, 0.7069, 0.1772], ["Zr", 0.2906, 0.0698, 0.5078], ["O", 0.0714, 0.8017, 0.0821], ["O", 0.5091, 0.7682, 0.2871], ["O", 0.2072, 0.4707, 0.7412], ["O", 0.7785, 0.28, 0.8532], ["O", 0.1825, 0.9379, 0.8361], ["O", 0.0766, 0.6751, 0.8292], ["O", 0.9285, 0.1286, 0.6927], ["O", 0.4095, 0.3426, 0.8684], ["O", 0.7141, 0.084, 0.565], ["O", 0.9665, 0.8562, 0.7539], ["O", 0.7327, 0.57, 0.8316], ["O", 0.1035, 0.707, 0.5763], ["O", 0.1987, 0.2655, 0.0232], ["O", 0.9058, 0.9471, 0.5098], ["O", 0.3467, 0.93, 0.1506], ["O", 0.5321, 0.5853, 0.1259], ["Ta", 0.94, 0.2669, 0.8152], ["Zr", 0.6039, 0.6905, 0.7286], ["O", 0.3168, 0.7646, 0.9583], ["O", 0.449, 0.2681, 0.1373], ["O", 0.9097, 0.5894, 0.6198], ["Zr", 0.4475, 0.7629, 0.0971], ["O", 0.134, 0.0408, 0.1061], ["Zr", 0.6111, 0.2743, 0.5236], ["Ta", 0.6699, 0.5968, 0.005], ["O", 0.0108, 0.4048, 0.4737], ["Ta", 0.2455, 0.3688, 0.8756], ["O", 0.3851, 0.0381, 0.6897], ["O", 0.2142, 0.8994, 0.3627], ["O", 0.942, 0.3803, 0.6826], ["O", 0.1425, 0.2368, 0.8026], ["Ta", 0.4519, 0.7544, 0.4494], ["O", 0.2206, 0.4629, 0.4735], ["O", 0.7969, 0.2782, 0.4749], ["O", 0.1612, 0.3813, 0.2656], ["Zr", 0.5947, 0.2823, 0.8783], ["O", 0.0166, 0.9423, 0.2715]]}, "structure_after_r2scan": {"lattice_angstrom": [[11.04, -0.216, 0.227], [-0.216, 10.693, 0.306], [0.227, 0.306, 11.217]], "sites_fractional": [["O", 0.2103, 0.2068, 0.5904], ["O", 0.5247, 0.6669, 0.9168], ["Ta", 0.1848, 0.8749, 0.2073], ["Ta", 0.4788, 0.4054, 0.193], ["O", 0.6891, 0.4794, 0.5234], ["O", 0.2367, 0.5072, 0.9888], ["O", 0.5412, 0.8598, 0.7279], ["O", 0.7407, 0.9912, 0.832], ["Zr", 0.3822, 0.9154, 0.8265], ["Ta", 0.8436, 0.1057, 0.4372], ["O", 0.3985, 0.8975, 0.5063], ["Zr", 0.5545, 0.9879, 0.5819], ["O", 0.0724, 0.5501, 0.1504], ["Ta", 0.8516, 0.4627, 0.4855], ["O", 0.8176, 0.5946, 0.0927], ["O", 0.7433, 0.7304, 0.6728], ["Zr", 0.0942, 0.517, 0.6279], ["O", 0.5748, 0.1648, 0.9404], ["O", 0.8875, 0.5251, 0.3308], ["O", 0.3171, 0.4477, 0.218], ["Zr", 0.1677, 0.1057, 0.9246], ["O", 0.5942, 0.2956, 0.6817], ["O", 0.6203, 0.882, 0.4425], ["Zr", 0.155, 0.6699, 0.002], ["Zr", 0.9595, 0.0509, 0.1422], ["O", 0.6427, 0.7619, 0.0987], ["Ta", 0.698, 0.9026, 0.9762], ["O", 0.4931, 0.144, 0.4867], ["O", 0.3459, 0.065, 0.9323], ["O", 0.7632, 0.7501, 0.911], ["O", 0.0002, 0.1686, 0.4327], ["O", 0.986, 0.1281, 0.9617], ["Ta", 0.1375, 0.2834, 0.4553], ["Zr", 0.8658, 0.6536, 0.7707], ["Zr", 0.8653, 0.9998, 0.7004], ["O", 0.072, 0.7035, 0.3342], ["O", 0.8232, 0.7664, 0.2761], ["Zr", 0.465, 0.0843, 0.068], ["O", 0.0041, 0.377, 0.9858], ["O", 0.538, 0.3924, 0.3436], ["Zr", 0.2005, 0.5594, 0.3132], ["Zr", 0.1079, 0.3556, 0.1262], ["Ta", 0.9255, 0.6552, 0.2032], ["Zr", 0.679, 0.8771, 0.264], ["O", 0.6111, 0.4184, 0.042], ["O", 0.2469, 0.1815, 0.3728], ["O", 0.9896, 0.2195, 0.1864], ["O", 0.8206, 0.9452, 0.0768], ["O", 0.6067, 0.9924, 0.1402], ["O", 0.5093, 0.6517, 0.575], ["O", 0.2985, 0.7747, 0.7318], ["O", 0.5149, 0.9068, 0.9637], ["O", 0.7985, 0.0452, 0.294], ["O", 0.1469, 0.9455, 0.5826], ["Zr", 0.0562, 0.8532, 0.45], ["Ta", 0.1393, 0.818, 0.7206], ["O", 0.3207, 0.6594, 0.4092], ["O", 0.261, 0.708, 0.1787], ["Zr", 0.298, 0.0695, 0.5131], ["O", 0.0411, 0.7783, 0.1079], ["O", 0.5107, 0.7731, 0.2808], ["O", 0.228, 0.4969, 0.7407], ["O", 0.7903, 0.2909, 0.871], ["O", 0.1736, 0.9526, 0.8225], ["O", 0.0687, 0.6826, 0.8433], ["O", 0.947, 0.156, 0.7274], ["O", 0.4311, 0.3836, 0.8545], ["O", 0.7296, 0.0712, 0.5806], ["O", 0.9504, 0.8389, 0.7372], ["O", 0.7013, 0.5394, 0.8383], ["O", 0.1072, 0.7082, 0.5848], ["O", 0.23, 0.2654, 0.0205], ["O", 0.9064, 0.9519, 0.5127], ["O", 0.352, 0.9305, 0.1575], ["O", 0.5079, 0.5835, 0.1326], ["Ta", 0.9545, 0.2908, 0.851], ["Zr", 0.5826, 0.6763, 0.7338], ["O", 0.303, 0.7821, 0.9678], ["O", 0.4532, 0.2383, 0.158], ["O", 0.907, 0.5879, 0.5863], ["Zr", 0.4405, 0.7648, 0.0964], ["O", 0.1408, 0.0094, 0.0934], ["Zr", 0.5988, 0.3084, 0.5075], ["Ta", 0.6546, 0.5966, 0.0109], ["O", 0.9907, 0.3731, 0.5434], ["Ta", 0.2668, 0.3917, 0.8717], ["O", 0.3958, 0.037, 0.6794], ["O", 0.221, 0.9112, 0.366], ["O", 0.9666, 0.4579, 0.7659], ["O", 0.1502, 0.2647, 0.8146], ["Ta", 0.4551, 0.7515, 0.446], ["O", 0.2016, 0.4576, 0.4889], ["O", 0.7769, 0.2773, 0.4495], ["O", 0.1066, 0.3861, 0.3092], ["Zr", 0.6121, 0.324, 0.8584], ["O", 0.0238, 0.9387, 0.2817]]}, "run_times": ["r²SCAN and HSE06 on the channel's crystal in our DFT code (8 atoms): 15 s on 16 vCPUs (AMD EPYC).", "melt, quench and vibrations of the glass with PET-MAD, 6 runs (96 atoms): 2,016 to 2,925 s each on 4 vCPUs (AMD EPYC).", "r²SCAN relaxation of the glass in our DFT code, 6 runs (96 atoms): 234 to 653 s each on 16 vCPUs (AMD EPYC, Intel Xeon).", "levels of the glass in our DFT code, once with HSE06 and twice with dielectric-dependent PBE0, 6 runs (96 atoms): 194 to 673 s each on 16 vCPUs (AMD EPYC, Intel Xeon).", "melt and quench of the insulator on the channel with PET-MAD, 10 runs (212 atoms): 837 to 1,239 s each on 16 vCPUs (AMD EPYC).", "r²SCAN relaxation of the stack in our DFT code, 10 runs (212 atoms): 173 to 340 s each on 16 vCPUs (AMD EPYC, Intel Xeon)."]}